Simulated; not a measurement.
{"formula": "TaNb2Ge6", "space_group": "C222", "property": "electric field gradients and quadrupole couplings", "method": {"name": "r²SCAN", "program": "dft", "known_error": "In our tests on 74 crystals, 83 quadrupole couplings of various elements lay typically 10% from the measured ones, and within 25% four times in five, though small ones can be far off."}, "notes": ["The gradients are for atoms at rest. Vzz is the tensor's principal value of largest size. A coupling is the size of eQVzz/h, for the isotope's tabulated quadrupole moment Q (Stone, IAEA, INDC(NDS)-0833, 2021). A site's number counts its element's sites in the structure's order.", "Spin–orbit coupling is left out, which can move the gradients at and beside Ta. In our tests it moved some heavy elements' by next to nothing, and Bi's in Bi₂Se₃ by over half."], "caution": "Some of these results are doubtful; see the notes after them.", "values": {"sites": {"Ta": {"Vzz_1e21_V_per_m2": 4.78, "asymmetry": 0.47, "isotope": "181Ta", "quadrupole_coupling_size_MHz": 366, "highest_NQR_line_MHz": 76.7}, "Nb": {"Vzz_1e21_V_per_m2": 1.67, "asymmetry": 0.18, "Vzz_axis": "towards a neighbouring Ge", "isotope": "93Nb", "quadrupole_coupling_size_MHz": 12.9, "highest_NQR_line_MHz": 2.14}, "Ge1": {"Vzz_1e21_V_per_m2": -8.79, "asymmetry": 0.66, "isotope": "73Ge", "quadrupole_coupling_size_MHz": 41.7, "highest_NQR_line_MHz": 6.7}, "Ge2": {"Vzz_1e21_V_per_m2": -8.97, "asymmetry": 0.66, "isotope": "73Ge", "quadrupole_coupling_size_MHz": 42.5, "highest_NQR_line_MHz": 6.83}}}, "structure": {"cell": {"a": 4.975, "b": 8.614, "c": 6.769}, "sites": [["Ta", "2a", 0, 0, 0], ["Nb", "4k", 0.25, 0.25, 0.6678], ["Ge", "4g", 0, 0.3367, 0], ["Ge", "8l", 0.2449, 0.4178, 0.3334]], "relaxed_in": "r²SCAN", "starting_structure": "a calculated one from the Alexandria database"}, "ground_state": {"method": "r²SCAN", "program": "dft", "energy_above_hull_meV_per_atom": 8, "magnetic_order": "none"}, "notes_on_the_results": {"notes": ["By Löwdin's projections, Nb's d orbitals hold 4.49 electrons, and dxy + dx²−y² − (dxz + dyz)/2 − dz² is +0.07, with z along the axis of Vzz. These counts move charge from anions to cations, so they compare only between sites with like neighbours, and to about 0.03 electron. A positive imbalance makes Vzz more positive, but uneven p orbitals, which aren't counted, often outweigh it.", "At Ta, Ge1 and Ge2, a coarser mesh of k-points may change the gradient by up to a quarter, or by 0.04 × 10²¹ V/m² where it is small."]}, "run_times": {"this_property": ["r²SCAN single point with electric field gradients, 2 runs (9 atoms): 17 s (1,280 k-points) and 29 s (2,800 k-points) on 16 vCPUs (AMD EPYC).", "r²SCAN single point (9 atoms, 600 k-points): 41 s on 4 vCPUs (AMD EPYC).", "Together these used 15 vCPU-minutes."]}}